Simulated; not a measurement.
{"formula": "Ag2In2GeS6", "space_group": "Cc", "property": "surface energy and band edges", "of": {"face": "(0 0 1)", "terminations": ["half a plane of S, with AgIn at 0.21 Å beneath it as cut", "half a plane of S, with S at 1.90 Å and InS2 at 2.11 Å beneath it as cut"]}, "method": {"name": "r²SCAN on a slab", "program": "dft"}, "notes": ["The cut leaves half of one plane on each side, and a face that ends in a whole plane can have very different values.", "The cut breaks 4.5 Ag–S (2.56 to 2.69 Å) and 4.5 In–S (2.49 to 2.51 Å) bonds per nm², for the two new faces together.", "The slab's two sides differ, so its energy and stress are their means, and any pair of numbers is in the order of the terminations.", "The slab is bare and stoichiometric. A learned potential (PET-OMat) chose its cut.", "The remaining notes are on the crystal's structure and ground state.", "r²SCAN puts Cu's and Ag's filled d levels too high, so such a compound's gap is typically 0.6 to 1.1 eV too narrow, and can close."], "caution": "Some of these results are doubtful; see the notes after them.", "values": {"mean_surface_energy_J_per_m2": null, "ionisation_energy_eV": null, "electron_affinity_eV": null}, "structure": {"cell": {"a": 12.338, "b": 7.255, "c": 12.313, "beta": 109.51}, "sites": [["Ag", "4a", 0, 0.0888, 0], ["Ag", "4a", 0.1991, 0.2845, 0.6499], ["In", "4a", 0.0192, 0.4062, 0.3017], ["In", "4a", 0.3398, 0.0652, 0.9984], ["Ge", "4a", 0.2724, 0.235, 0.2431], ["S", "4a", 0.0085, 0.2613, 0.4812], ["S", "4a", 0.1985, 0.0065, 0.8007], ["S", "4a", 0.2005, 0.2579, 0.0542], ["S", "4a", 0.2207, 0.4841, 0.3175], ["S", "4a", 0.3929, 0.2243, 0.6142], ["S", "4a", 0.4608, 0.2405, 0.2961]], "relaxed_in": "r²SCAN", "starting_structure": "a calculated one from the Materials Project", "slab": {"atoms": 88, "thickness_A": 23.2, "surface_cell": {"a": 7.16, "b": 12.51, "gamma": 90.9}}}, "ground_state": {"method": "r²SCAN", "program": "dft", "energy_above_hull_meV_per_atom": 0, "magnetic_order": "none"}, "notes_on_the_results": {"notes": ["As cut, the slab has an electric field inside, from a polar cut or from charge that passes between its sides, and it wasn't relaxed. Another termination of this face needn't have one. Such a field tilts a slab's levels, and makes its energy depend on its thickness. So its figures are unreliable, and none is given as a value.", "The remaining notes are on the crystal's structure and ground state.", "Learned potentials relaxed some other structures of this formula and put them higher, and DFT didn't calculate them, so one may still be lower."], "on_the_method": {"known_error": "None applies, since it gives no value."}}, "run_times": {"this_property": ["The learned potential PET-OMat, first guess at the structure, which DFT may not use (22 atoms): 11 s on 4 vCPUs (AMD EPYC).", "The learned potential PET-OMat, screening and relaxations of candidate slabs, 6 runs (at most 128 atoms): from 59 s (1 face) to 8.8 min (14 faces) on 16 vCPUs, summing to 19 min.", "r²SCAN single point, 33 runs: from 11 s (22 atoms, 56 k-points) to 8.4 min (110 atoms, 32 k-points, cell with vacuum) on 16 vCPUs (AMD EPYC), summing to 83 min.", "r²SCAN single point, 6 runs (22 atoms): from 25 s (3×3×3 k-mesh) to 43 s (30 k-points) on 4 vCPUs (AMD EPYC), summing to 3.5 min.", "r²SCAN relaxation in a fixed cell, 5 runs (cell with vacuum): from 49 s (44 atoms, 6 k-points, 8 steps) to 2.9 min (66 atoms, 15 k-points, 6 steps) on 16 vCPUs (AMD EPYC), summing to 11 min.", "r²SCAN single point with band energies (88 atoms, 8 k-points, bands at 17 k-points, cell with vacuum): 3.1 min on 16 vCPUs (AMD EPYC).", "r²SCAN single point with band energies, 2 runs (22 atoms, bands at 1 k-point): 24 s (15 k-points) and 29 s (36 k-points) on 4 vCPUs (AMD EPYC).", "HSE06 single point (22 atoms, 36 k-points): 38 s on 32 vCPUs (AMD EPYC).", "Together these used 31 vCPU-hours.", "These runs were for 10 cuts of its faces together."]}}